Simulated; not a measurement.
{"formula": "PbInPuCl6", "space_group": "P-31c", "property": "magnetic ground state among collinear orders", "method": {"name": "r²SCAN+rVV10", "program": "dft", "known_error": "On compounds of Ce, Yb and the actinides in our tests, it told rightly whether a magnet has a net moment or is an antiferromagnet in 29 of 41, and gave moments to 30 of 43 that have no magnetic order."}, "notes": ["The moments are spins alone, and a site's is that within a sphere whose radius is about 0.4 of its atom's shortest bond.", "The values with spin–orbit coupling rest on a further run, with no atom moved and the spins started along c. All the others leave it out. A small change in an actinide's spin doesn't show that the coupling matters little.", "A partly filled 5f shell has several states in r²SCAN, and a calculation can end in one that is up to 0.1 eV per atom above the lowest, with another gap and another ranking of the magnetic orders.", "The moments on plutonium are the spins alone, without the orbital moment, which opposes the spin and is usually as large or larger. The real moments on plutonium, and their order, may be quite different, or they may vanish. With five 5f electrons plutonium's real moment is about 1 μB at most, and with six it is zero, so a larger spin here doesn't mean a larger real moment.", "r²SCAN puts the filled 5f levels of plutonium too high and the empty ones too low, so the real gap may be much wider than r²SCAN's, as it was by 1.5 to 2 eV in our tests of three dioxides.", "With spin–orbit coupling a gap in r²SCAN+rVV10 is usually too narrow, so it needn't be nearer the real one than the gap without."], "caution": "Some of these results are doubtful; see the notes after them.", "values": {"magnetic_order": "ferromagnetic", "kind_of_order_is_decided_in_this_method": false, "net_moment_μB_per_formula_unit": 5.0, "magnetisation_T": 0.2, "site_moments_μB": {"Pu": 4.71}, "with_spin_orbit": {"sizes_of_spin_moments_μB": {"Pu": 4.55}, "net_spin_moment_μB_per_formula_unit": 4.86}, "without_it_on_the_same_k_points": {"sizes_of_spin_moments_μB": {"Pu": 4.71}, "net_spin_moment_μB_per_formula_unit": 5.0}, "list_of_orders_from_another_structure_or_filling": [{"order": "parallel spins", "energy_meV_per_magnetic_atom": 0}, {"order": "spins opposed in none of the Pu–Pu pairs at 7.40 Å and all at 7.54 Å", "energy_meV_per_magnetic_atom": 0.1}, {"order": "spins opposed in 2/3 of the Pu–Pu pairs at 7.40 Å and all at 7.54 Å", "energy_meV_per_magnetic_atom": 0.1}, {"order": "spins opposed in 2/3 of the Pu–Pu pairs at 7.40 Å and none at 7.54 Å", "energy_meV_per_magnetic_atom": 0.2}]}, "structure": {"cell": {"a": 7.401, "c": 12.459}, "sites": [["Pb", "2c", "1/3", "2/3", 0.25], ["In", "2b", 0, 0, 0], ["Pu", "2d", "2/3", "1/3", 0.25], ["Cl", "12i", 0.0163, 0.3722, 0.6282]], "relaxed_in": "r²SCAN+rVV10", "starting_structure": "a calculated one from the Alexandria database"}, "ground_state": {"method": "r²SCAN+rVV10", "program": "dft", "energy_above_hull_meV_per_atom": 80}, "notes_on_the_results": {"notes": ["By their coarse meshes of k-points, the list's energies can be several meV off.", "The runs in the list of orders had another structure, spin state or filling of the orbitals than the ground state, so their energies don't measure the coupling of its spins.", "The magnetic order is undecided, since the lowest states are too close to rank with confidence. One of them has opposed spins and no net moment, and the values are for another. The spins lie 7.4 Å or more apart and hardly couple, so they would be paramagnetic at all but the lowest temperatures.", "This is the lowest state found from 14 collinear starts. The list's distances and energies, per Pu, are from rougher runs with fewer k-points, on one structure close to the final one. With the two compared states relaxed and with the full k-points, the best other state lies 0.1 meV per Pu higher.", "Parallel spins gain 289 meV per Pu on leaving the crystal's symmetry, under which the electrons share a degenerate level's orbitals equally. That comes from filling some of those orbitals rather than others, together with the distortion, and mostly from the filling if the atoms hardly move.", "Spin–orbit coupling, which the search of orders leaves out, splits an f shell's levels by itself, so the real crystal may gain nothing by distorting.", "A distortion to a lower symmetry strains the crystal by up to 0.4% and shifts atoms by up to 0.03 Å, which is averaged out in the structure that is given. Before that averaging, Pu has 6 Cl (4 at 2.72 and 2 at 2.75 Å)."]}}